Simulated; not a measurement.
{"formula": "Sc3Rh5B2", "space_group": "P4/mbm", "property": "surface energy and work function", "of": {"face": "(1 0 0)", "terminations": ["ScRh, with Rh at 0.67 Å beneath it as cut", "Rh, with B at 0.49 Å beneath it as cut"]}, "method": {"name": "r²SCAN on a slab", "program": "dft", "known_error": "In our r²SCAN tests, work functions were 0.2 eV too low on average and up to 0.7 (37 faces of 16 crystals), and five elements' mean surface energies within 21% of measurement; compounds' are untested."}, "notes": ["The surface stress is rough: in our test on one face of a metal, it went from 0.8 to 1.9 N/m with the mesh and the thickness.", "The cut breaks 34.2 Sc–Rh (2.70 to 2.95 Å), 13.7 Rh–Rh (2.70 to 3.13 Å), 6.8 Rh–B (2.25 Å), 6.8 Sc–B (2.85 Å) and 6.8 Sc–Sc (3.49 Å) bonds per nm², for the two new faces together.", "The slab's two sides differ, so its energy and stress are their means, and any pair of numbers is in the order of the terminations.", "The slab is bare and stoichiometric. A learned potential (PET-OMat) chose its cut and starting positions, from which r²SCAN relaxed it, with its middle held. A reconstruction may have been missed, and no other thickness was tried."], "values": {"mean_surface_energy_J_per_m2": 2.3, "work_function_eV": [3.27, 4.36], "mean_tensile_surface_stress_averaged_over_directions_N_per_m": 1.8, "outer_atoms_move_out_from_slab_middle_A": [{"Sc": -0.05, "Rh": -0.11}, {"Rh": -0.34}]}, "structure": {"cell": {"a": 9.447, "c": 3.091}, "sites": [["Sc", "2a", 0, 0, 0], ["Sc", "4g", 0.1747, 0.6747, 0], ["Rh", "2c", 0, 0.5, 0.5], ["Rh", "8j", 0.0714, 0.2231, 0.5], ["B", "4g", 0.3772, 0.8772, 0]], "relaxed_in": "r²SCAN", "starting_structure": "a measured one from the Crystallography Open Database", "slab": {"atoms": 40, "thickness_A": 18.9, "surface_cell": {"a": 3.09, "b": 9.45, "gamma": 90.0}}}, "ground_state": {"method": "r²SCAN", "program": "dft", "energy_above_hull_meV_per_atom": 0, "magnetic_order": "none"}, "notes_on_the_results": {"notes": ["Another cut of this face gives 2.27 J/m², as the mean of its two sides."]}, "run_times": {"this_property": ["The learned potential PET-OMat, first guess at the structure, which DFT may not use (20 atoms): 12 s on 4 vCPUs (AMD EPYC).", "The learned potential PET-OMat, screening and relaxations of candidate slabs, 4 runs (at most 112 atoms): from 52 s (1 face) to 2.2 min (9 faces) on 16 vCPUs, summing to 5.2 min.", "r²SCAN relaxation in a fixed cell, 5 runs (cell with vacuum): from 68 s (40 atoms, 36 k-points, 5 steps) to 3.2 min (60 atoms, 24 k-points, 6 steps) on 16 vCPUs, summing to 11 min.", "r²SCAN single point, 7 runs: from 25 s (20 atoms, 756 k-points) to 3.4 min (40 atoms, 108 k-points, cell with vacuum) on 16 vCPUs, summing to 12 min.", "r²SCAN single point (20 atoms, 900 k-points): 45 s on 4 vCPUs (Intel Xeon 6975P-C).", "r²SCAN single point (40 atoms, 90 k-points, cell with vacuum): 86 s on 16 vCPUs (AMD EPYC).", "r²SCAN relaxation in a fixed cell (40 atoms, 36 k-points, cell with vacuum, 5 steps): 5 s on one H100 GPU.", "Together these used 7.8 vCPU-hours and 5 s of an H100.", "These runs were for 6 cuts of its faces together."]}}